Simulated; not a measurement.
{"formula": "C26H28Cl2CuN4Se4", "space_group": "P-1", "property": "Bader charges", "method": {"name": "r²SCAN+rVV10, with Bader's analysis of the density", "program": "our DFT code", "known_error": "In our tests on over 100 crystals, our DFT code's and VASP's mean charges of an element differed by 0.01 e in the median, and by about 0.3 e at most, in perchlorates, where our DFT code's match a calculation with all the electrons."}, "notes": ["Sites are numbered by element in the order of the structure's list, and are given only where an element's atoms differ by 0.05 e or more.", "A Bader charge is not an oxidation state: in a salt it's usually smaller, and in an alloy it also counts how the atoms share the space.", "Our own script averages the atoms' charges, and gives any maximum of the density on a bond between two like atoms of a non-metal or metalloid to those atoms.", "The remaining notes are on the crystal's structure and ground state.", "r²SCAN binds monovalent Cu in halides too weakly against divalent Cu and the metal, by 0.3 to 0.5 eV for each Cu atom in our tests against measurement. So it makes the real CuCl, CuBr and CuI unstable, and halides with less Cu too stable.", "Without a U, the gap in r²SCAN+rVV10 of a compound with moments on an open d shell can be several times too narrow.", "r²SCAN+rVV10 can choose the wrong magnetic order, or give one to a crystal that really has none."], "values": {"mean_charges_e": {"N": -1.31, "H": 0.07, "Cu": 1.0, "C": 0.11, "Se": 0.19, "Cl": -0.66}, "charges_of_unlike_sites_e": {"H1": 0.05, "H2": 0.08, "H3": 0.06, "H4": 0.04, "H5": 0.12, "H6": 0.1, "H7": 0.02, "H8": 0.09, "H9": 0.08, "H10": 0.09, "H11": 0.09, "H12": 0.07, "H13": 0.07, "H14": 0.03, "C1": 0.36, "C2": 0.51, "C3": -0.03, "C4": -0.02, "C5": 0.02, "C6": 0.54, "C7": -0.02, "C8": -0.18, "C9": 0.04, "C10": -0.18, "C11": -0.04, "C12": 0.4, "C13": -0.02}, "mean_basin_volumes_Å3": {"N": 13.7, "H": 6.4, "Cu": 11.8, "C": 10.1, "Se": 30.1, "Cl": 34.1}}, "structure": {"cell": {"a": 8.041, "b": 8.545, "c": 11.649, "alpha": 88.51, "beta": 79.91, "gamma": 62.8}, "sites": [["N", "2i", 0.1117, 0.155, 0.9409], ["N", "2i", 0.3918, 0.3595, 0.515], ["H", "2i", 0.0701, 0.6519, 0.367], ["H", "2i", 0.1084, 0.1113, 0.7686], ["H", "2i", 0.113, 0.5471, 0.5658], ["H", "2i", 0.1621, 0.9206, 0.3434], ["H", "2i", 0.2528, 0.3088, 0.6948], ["H", "2i", 0.2596, 0.4187, 0.051], ["H", "2i", 0.2565, 0.1667, 0.385], ["H", "2i", 0.3294, 0.4643, 0.8414], ["H", "2i", 0.3499, 0.5135, 0.2011], ["H", "2i", 0.4025, 0.7687, 0.3458], ["H", "2i", 0.3479, 0.727, 0.7576], ["H", "2i", 0.4138, 0.9444, 0.1522], ["H", "2i", 0.4223, 0.1469, 0.172], ["H", "2i", 0.4926, 0.002, 0.3526], ["Cu", "1a", 0, 0, 0], ["C", "2i", 0.1512, 0.2385, 0.0193], ["C", "2i", 0.1449, 0.1822, 0.8274], ["C", "2i", 0.2054, 0.5468, 0.3806], ["C", "2i", 0.2229, 0.2925, 0.7875], ["C", "2i", 0.23, 0.3512, 0.9863], ["C", "2i", 0.229, 0.4884, 0.4915], ["C", "2i", 0.2676, 0.3771, 0.8685], ["C", "2i", 0.2902, 0.9012, 0.3744], ["C", "2i", 0.3501, 0.0414, 0.3347], ["C", "2i", 0.3515, 0.068, 0.2052], ["C", "2i", 0.3601, 0.4696, 0.2892], ["C", "2i", 0.4627, 0.7134, 0.5731], ["C", "2i", 0.47, 0.6631, 0.6878], ["Se", "2i", 0.0858, 0.1994, 0.1799], ["Se", "2i", 0.2276, 0.9006, 0.544], ["Cl", "2i", 0.2964, 0.7651, 0.9942]], "relaxed_in": "r²SCAN+rVV10", "starting_structure": "a measured one from the Crystallography Open Database"}, "ground_state": {"method": "r²SCAN+rVV10", "program": "our DFT code", "energy_above_hull_meV_per_atom": 229, "magnetic_order": "antiferromagnetic"}, "notes_on_the_results": {"notes": ["The remaining notes are on the crystal's structure and ground state.", "Its volume ends 5% smaller than in the measured structure from which it began. The calculation leaves out thermal and zero-point expansion.", "The spins lie 8.0 Å or more apart and hardly couple, so they would be paramagnetic at all but the lowest temperatures."]}, "run_times": {"this_property": ["Our DFT code, r²SCAN+rVV10 single point with Bader charges (130 atoms, 40 k-points, spin-polarised): 7.4 min on 16 vCPUs (Intel Xeon)."]}}